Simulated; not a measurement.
{"formula": "K3Ta2AsSe11", "space_group": "Cc", "property": "the band gap in LAK, TASK, mTASK or HLE17, semilocal stand-ins for a hybrid", "method": {"name": "a meta-GGA made for gaps, starting from the crystal as relaxed in r²SCAN+rVV10", "program": "VASP 6.6.1", "settings": {"functional": "HLE17"}, "run_in": "HLE17", "in_general": "Each meta-GGA is self-consistent on the ground state's structure and magnetic order, without spin–orbit coupling. Against measured gaps, our mean signed errors for s–p semiconductors and for insulators over 4.5 eV were: TASK +0.1 and −0.5 eV, mTASK +0.4 and +0.5, LAK −0.2 and −2.4, HLE17 −0.3 and −1.7, and r²SCAN −0.6 and −2.5. All were low for oxides with empty d shells, and TASK averaged −0.7 in oxides and fluorides. VASP gives the levels, and our own scripts find the band edges. Any check in GPAW calls Libxc through a wrapper of our own for LAK and HLE17, and makes some of its PAW files afresh.", "caveats": ["HLE17's authors scaled its exchange and correlation empirically, partly to match semiconductors' measured band gaps, and this crystal may have been among those used."]}, "structure": {"cell": {"a": 14.902, "b": 12.882, "c": 9.946, "beta": 100.61}, "sites": [["K", "4a", 0, 0.0674, 0], ["K", "4a", 0.1174, 0.417, 0.7547], ["K", "4a", 0.2431, 0.0751, 0.6626], ["Ta", "4a", 0.1988, 0.2286, 0.2728], ["Ta", "4a", 0.3832, 0.2921, 0.0878], ["As", "4a", 0.4604, 0.1495, 0.8173], ["Se", "4a", 0.0372, 0.1703, 0.6742], ["Se", "4a", 0.087, 0.3117, 0.0724], ["Se", "4a", 0.1174, 0.3497, 0.4268], ["Se", "4a", 0.1271, 0.076, 0.3299], ["Se", "4a", 0.2031, 0.2019, 0.0127], ["Se", "4a", 0.2986, 0.4656, 0.0264], ["Se", "4a", 0.3078, 0.4062, 0.2521], ["Se", "4a", 0.332, 0.248, 0.4838], ["Se", "4a", 0.3683, 0.1554, 0.2945], ["Se", "4a", 0.3915, 0.3159, 0.8284], ["Se", "4a", 0.395, 0.0922, 0.0123]], "relaxed_in": "r²SCAN+rVV10", "starting_structure": "a measured one from the Crystallography Open Database"}, "values": {"band_gap_in_HLE17_in_eV": 1.48, "excess_of_the_least_direct_gap_over_the_band_gap_in_HLE17_in_eV": 0.04}, "notes_on_the_results": {"notes": ["Band gap in HLE17, by VASP, on the structure that r²SCAN+rVV10 gave: 1.48 eV, indirect, from a point near k = (0.4, 0, 0.31) to a point near k = (0.8, 0, −0.58). At their nearest, the two edges' k-points lie 0.20 Å⁻¹ apart. The least direct gap is 1.52 eV, at a point near k = (0.63, 0.06, 0.4). Here k is in the reciprocal axes of the conventional cell.", "Band gap in r²SCAN+rVV10 itself, by our DFT code in the ground state: 1.45 eV, indirect, from a point near k = (0, 0.65, 0) to a point near k = (0.85, 0, −0.58)."]}, "run_times": {"this_calculation": ["VASP, HLE17 ground state and band-edge search (34 atoms, 12 k-points): 75 min on 16 vCPUs (AMD EPYC)."]}}